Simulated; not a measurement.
{"formula": "YIrSi", "space_group": "Pnma", "property": "surface energy and work function", "of": {"face": "(1 0 0)", "terminations": ["2 Y, with Ir at 1.07 Å beneath it as cut", "Ir, with Si at 0.30 Å beneath it as cut"]}, "method": {"name": "r²SCAN on a slab", "program": "our DFT code", "known_error": "In our r²SCAN tests, work functions were 0.2 eV too low on average and up to 0.7 (37 faces of 16 crystals), and five elements' mean surface energies within 21% of measurement; compounds' are untested."}, "notes": ["The surface stress is rough: in our test on one face of a metal, it went from 0.8 to 1.9 N/m with the mesh and the thickness.", "The cut breaks 19.1 Y–Ir (2.99 to 3.28 Å), 15.9 Y–Si (2.93 to 3.01 Å), 6.4 Ir–Si (2.46 Å) and 6.4 Y–Y (3.55 Å) bonds per nm², for the two new faces together.", "The slab's two sides differ, so its energy and stress are their means, and any pair of numbers is in the order of the terminations.", "The slab is bare and stoichiometric. A learned potential (PET-OMat) chose its cut and starting positions, from which r²SCAN relaxed it, with its middle held. A reconstruction may have been missed, and no other thickness was tried.", "The values leave out spin–orbit coupling."], "structure": {"cell": {"a": 6.852, "b": 4.222, "c": 7.428}, "sites": [["Y", "4c", 0.0014, 0.25, 0.1877], ["Ir", "4c", 0.1559, 0.25, 0.5665], ["Si", "4c", 0.3002, 0.25, 0.8912]], "relaxed_in": "r²SCAN", "starting_structure": "a calculated one from the Materials Project", "slab": {"atoms": 24, "thickness_A": 13.7, "surface_cell": {"a": 4.22, "b": 7.43, "gamma": 90.0}}}, "values": {"mean_surface_energy_J_per_m2": 1.88, "work_function_eV": [3.2, 5.08], "mean_tensile_surface_stress_averaged_over_directions_N_per_m": 2.4, "outer_atoms_move_out_from_slab_middle_A": [{"Y": -0.1}, {"Ir": -0.37}]}, "ground_state": {"method": "r²SCAN", "program": "our DFT code", "energy_above_hull_meV_per_atom": 0, "magnetic_order": "none"}, "notes_on_the_results": {"notes": ["Another cut of this face gives 1.79 J/m².", "The remaining notes are on the crystal's structure and ground state.", "An estimate puts this formula's other structure higher. It rests on a stored DFT result in ABINIT's r²SCAN, shifted by a fit to the scale of our DFT code's r²SCAN. Only the shift depends on a structure that a learned potential relaxed."]}, "run_times": {"this_property": ["The learned potential PET-OMat, first guess at the structure, which DFT may not use (12 atoms): 7 s on 4 vCPUs (Intel Xeon).", "The learned potential PET-OMat, screening and relaxations of candidate slabs, 3 runs (at most 112 atoms): from 65 s (1 face) to 2.9 min (14 faces) on 16 vCPUs (AMD EPYC), summing to 5.1 min.", "Our DFT code, r²SCAN relaxation in a fixed cell, 4 runs (cell with vacuum): from 33 s (36 atoms, 36 k-points, 5 steps) to 1.9 min (48 atoms, 27 k-points, 7 steps) on 16 vCPUs, summing to 4.6 min.", "Our DFT code, r²SCAN single point (36 atoms, 78 k-points, cell with vacuum): 4 s on one H100 GPU.", "Our DFT code, r²SCAN single point (12 atoms, 1,014 k-points): 93 s on 4 vCPUs (Intel Xeon 6975P-C).", "Our DFT code, r²SCAN single point, 6 runs: from 20 s (24 atoms, 104 k-points, cell with vacuum) to 82 s (48 atoms, 52 k-points, cell with vacuum) on 16 vCPUs, summing to 4.6 min.", "Together these used 3.9 vCPU-hours and 4 s of an H100.", "These runs were for 4 cuts of its faces together."]}}